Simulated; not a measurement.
{"molecule": "B(allyl)Cl2", "what": "The cross section and rate for the ionisation of (allyl)dichloroborane by electrons, with its polarisability, in the gas", "formula": "C3H5BCl2", "ligands": {"allyl": "allyl"}, "about": "Each species is calculated as one molecule in vacuum, in its lowest form found. Molecules are chosen to fill series, and some have never been made.", "series": ["The ions of BCl2X, in the gas"], "method": {"structure": "The lowest form found of the neutral, a singlet, from starts that the learned potential OrbMol-v2 proposed. It was relaxed in ωB97X-D3(BJ), in PySCF.", "cross_section": "The binary-encounter-Bethe (BEB) model of Kim and Rudd (Phys. Rev. A 50, 3954), a formula with no fitted constant, on the binding and kinetic energies of Hartree–Fock orbitals from PySCF 2.15.1. Those are in def2-TZVP. The level with the largest share (99%) of the orbital that ωB97X-D3(BJ)'s ion lacks is moved to ωB97M-V's vertical ionisation energy, as is any that lies above that, and the others keep Hartree–Fock's energies, which are often too deep. The rates depend strongly on those levels, so they're rougher than the peak. It's the total over all the ions that a collision gives, but leaves out excitation followed by autoionisation. Orbitals of like energies are listed together. Atoms beyond Ne have that basis uncontracted, and SBKJC core potentials, after Huo and Kim (Chem. Phys. Lett. 319, 576). Ionisation from those cores is left out.", "on_G₀W₀'s_levels": "The same sum, on ωB97X-D3(BJ)'s orbitals in that basis, with their binding energies from PySCF's G₀W₀ (density-fitted, by analytic continuation), and with no level moved. Each estimates a band of the photoelectron spectrum, without spin–orbit coupling, though beyond about 20 eV a real band often breaks up into satellites. Levels that DFT puts deeper than 40 eV only keep DFT's energies, and are marked so. A level's make-up is Löwdin's, in the free atoms' orbitals.", "dipole_and_polarisability": "ωB97M-V without its VV10 term, in PySCF, with all electrons in x2c-TZVPPall and diffuse functions. The polarisability is the electronic part alone, from the dipole in small static fields."}, "checks_against_measurements": ["On 13 measured peak cross sections of main-group molecules (etchants, CO2 and halides of Si, Ga, Ge and Sn), BEB on Hartree–Fock's levels is off by a mean of 1.54 Å² (20.6%), and it misses the limits that were set beforehand (20% in values, 50% in their differences, and 85% of those with the right sign). Its mean signed error is -9.8%, and its largest is 3.71 Å². Its differences between related molecules are 38% off, and 10 of the 11 that are clearly not zero have the right sign. On those 13, BEB on G₀W₀'s levels is off by 22.7%, and misses the limits too. On 7 more (alcohols, oxides of nitrogen and C2H2), which are too few to judge, the two are off by 12.5% and 20.6%, or 16.1% and 19.5% with a rough value for SiMe4.", "The rates, and the cross sections away from the peak, aren't checked.", "On 240 measured photoelectron bands up to 20 eV, of 50 small closed-shell molecules with no metal (matched in order), G₀W₀ is off by a mean of 0.24 eV (1.6%) and at most 1.0 eV, which passes the limit of 3% that was set beforehand. On 58 measured first bands of closed shells, many with heavy atoms, G₀W₀ is off by a mean of 0.15 eV (1.3%) and at most 0.5 eV, which passes the limit of 3% that was set beforehand. Radicals' aren't checked.", "On 16 measured polarisabilities (of hydrides, halides, three metallocenes and OsO4), ωB97M-V is off by a mean of 0.31 Å³ (3.6%), which passes the limit of 6% that was set beforehand, as do its trends. It had no case like this one, so this counts as unchecked."], "vertical_ionisation_energy_eV": {"ωB97M-V": 9.76, "PBE0-D3(BJ)": 9.61, "r²SCAN-D4": 9.44, "B2GP-PLYP-D3(BJ)": 9.81, "CCSD(T)": 10.01}, "Hartree–Fock_orbitals_[binding_eV,kinetic_eV,electrons]": [[10.0, 28.4, 2, "moved to the ionisation energy"], [12.5, 26.9, 4], [12.7, 23.8, 2], [13.7, 30.5, 2], [13.8, 23.7, 2], [15.1, 28.7, 4], [15.9, 24.6, 2], [16.7, 29.3, 2], [17.6, 26.8, 2], [18.6, 27.7, 2], [21.0, 33.1, 2], [25.9, 37.6, 2], [29.3, 38.0, 2], [30.0, 15.7, 2], [31.3, 16.6, 2], [209.8, 296.8, 2], [305.7, 435.9, 6]], "BEB_cross_section_Å²": {"10 eV": 0.0342, "12 eV": 0.342, "15 eV": 1.57, "20 eV": 4.81, "30 eV": 9.67, "50 eV": 13.8, "70 eV": 14.6, "100 eV": 14.2, "200 eV": 11.1, "500 eV": 6.47, "1000 eV": 3.9}, "its_peak": {"eV": 74, "Å²": 14.6}, "BEB_rate_coefficient_for_Maxwellian_electrons_m³_per_s": {"kT = 2 eV": {"value": 2.6e-16, "with_the_methods'_highest_and_lowest_ionisation_energies": [2.3e-16, 2.9e-16]}, "kT = 3 eV": {"value": 2.3e-15, "with_the_methods'_highest_and_lowest_ionisation_energies": [2.2e-15, 2.5e-15]}, "kT = 5 eV": {"value": 1.7e-14, "with_the_methods'_highest_and_lowest_ionisation_energies": [1.6e-14, 1.8e-14]}, "kT = 10 eV": {"value": 9.5e-14, "with_the_methods'_highest_and_lowest_ionisation_energies": [9.4e-14, 9.7e-14]}}, "on_G₀W₀'s_levels": {"G₀W₀_levels_[binding_eV,kinetic_eV,electrons,make-up]": [[10.0, 30.5, 2, "88% C 2p"], [11.7, 26.0, 2, "97% Cl 3p"], [11.9, 28.8, 2, "67% Cl 3p, 26% C 2p"], [12.2, 24.1, 2, "98% Cl 3p"], [12.8, 30.7, 2, "51% C 2p, 35% H 1s"], [13.0, 25.4, 2, "61% Cl 3p"], [14.0, 29.6, 2, "42% C 2p, 30% Cl 3p"], [14.3, 28.6, 2, "49% Cl 3p, 26% C 2p"], [14.8, 24.8, 2, "42% C 2p, 26% Cl 3p"], [15.5, 28.8, 2, "47% C 2p, 27% Cl 3p"], [16.3, 26.8, 2, "55% C 2p, 21% H 1s"], [17.2, 28.2, 2, "42% Cl 3p, 24% C 2p"], [19.1, 33.7, 2, "37% C 2p, 29% H 1s"], [22.6, 38.6, 2, "46% C 2s, 21% C 2p"], [25.3, 38.7, 2, "63% C 2s"], [25.5, 15.8, 2, "78% Cl 3s, 20% B 2p"], [26.5, 16.7, 2, "69% Cl 3s"], [189.1, 296.4, 2, "99% B 1s", "DFT's"], [279.7, 435.4, 6, "99% C 1s", "DFT's"]], "BEB_cross_section_Å²": {"12 eV": 0.311, "15 eV": 1.99, "20 eV": 5.76, "30 eV": 11.2, "50 eV": 15.5, "70 eV": 16.3, "100 eV": 15.7, "200 eV": 12.2, "500 eV": 7.02, "1000 eV": 4.22}, "its_peak": {"eV": 71, "Å²": 16.3}, "BEB_rate_coefficient_for_Maxwellian_electrons_m³_per_s": {"kT = 2 eV": 2.9e-16, "kT = 3 eV": 2.8e-15, "kT = 5 eV": 2e-14, "kT = 10 eV": 1.1e-13}, "agreement": "Its first level, at 10.01 eV, is 2% above ωB97M-V's vertical ionisation energy. Its peak is 11% above that on Hartree–Fock's levels, and its rate at kT = 3 eV is 18% above theirs."}, "in_ωB97M-V": {"dipole_moment_D": 1.13, "mean_polarisability_Å³": 11.8}, "atoms_in_ωB97X-D3(BJ)_Å": "B 0.000 0.000 0.000; C 1.444 -0.385 -0.466; C 2.431 -0.712 0.617; C 3.568 -0.061 0.814; H 1.303 -1.260 -1.121; H 1.826 0.403 -1.122; H 2.167 -1.535 1.277; H 3.863 0.771 0.181; H 4.245 -0.336 1.615; Cl -0.579 -0.316 1.619; Cl -1.112 0.733 -1.139", "run_times": ["ωB97X-D3(BJ) relaxations of a neutral species, with its vibrations, and its single points in four functionals and with spin–orbit coupling, and its ions at that structure, its Hartree–Fock orbitals and its dipole in small fields, in PySCF (11 atoms): 889 s on 4 vCPUs (AMD EPYC).", "ωB97X-D3(BJ) single points of a neutral and its cation, with the neutral's Hartree–Fock orbitals and G0W0 levels, in PySCF (11 atoms): 78 s on 4 vCPUs (Intel Xeon)."]}